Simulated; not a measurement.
{"formula": "Sr2Cu16Zn", "space_group": "R3m", "property": "electric field gradients and quadrupole couplings", "method": {"name": "r²SCAN", "program": "dft", "known_error": "In our tests on 74 crystals, 83 quadrupole couplings of various elements lay typically 10% from the measured ones, and within 25% four times in five, though small ones can be far off."}, "notes": ["The gradients are for atoms at rest. Vzz is the tensor's principal value of largest size. A coupling is the size of eQVzz/h, for the isotope's tabulated quadrupole moment Q (Stone, IAEA, INDC(NDS)-0833, 2021). A site's number counts its element's sites in the structure's order."], "caution": "Some of these results are doubtful; see the notes after them.", "values": {"sites": {"Sr1": {"Vzz_1e21_V_per_m2": 2.95, "asymmetry": 0.0, "isotope": "87Sr", "quadrupole_coupling_size_MHz": 21.7, "highest_NQR_line_MHz": 3.62}, "Sr2": {"Vzz_1e21_V_per_m2": 2.78, "asymmetry": 0.0, "isotope": "87Sr", "quadrupole_coupling_size_MHz": 20.5, "highest_NQR_line_MHz": 3.41}, "Cu1": {"Vzz_1e21_V_per_m2": 3.71, "asymmetry": 0.0, "Vzz_axis": "along c (towards a neighbouring Zn)", "isotope": "63Cu", "quadrupole_coupling_size_MHz": 19.8, "highest_NQR_line_MHz": 9.88}, "Cu2": {"Vzz_1e21_V_per_m2": -4.89, "asymmetry": 0.69, "Vzz_axis": "at right angles to c", "isotope": "63Cu", "quadrupole_coupling_size_MHz": 26.0, "highest_NQR_line_MHz": 14.0}, "Cu3": {"Vzz_1e21_V_per_m2": 3.33, "asymmetry": 0.65, "Vzz_axis": "at 70° to its shortest bond (to Cu)", "isotope": "63Cu", "quadrupole_coupling_size_MHz": 17.7, "highest_NQR_line_MHz": 9.46}, "Cu4": {"Vzz_1e21_V_per_m2": -4.64, "asymmetry": 0.72, "Vzz_axis": "at right angles to c", "isotope": "63Cu", "quadrupole_coupling_size_MHz": 24.7, "highest_NQR_line_MHz": 13.4}, "Cu5": {"Vzz_1e21_V_per_m2": -3.73, "asymmetry": 0.04, "Vzz_axis": "at 23° to its shortest bond (to Cu)", "isotope": "63Cu", "quadrupole_coupling_size_MHz": 19.8, "highest_NQR_line_MHz": 9.93}, "Zn": {"Vzz_1e21_V_per_m2": 1.6, "asymmetry": 0.0, "isotope": "67Zn", "quadrupole_coupling_size_MHz": 4.72, "highest_NQR_line_MHz": 1.42}}}, "structure": {"cell": {"a": 8.641, "c": 12.52}, "sites": [["Sr", "3a", 0, 0, 0], ["Sr", "3a", 0, 0, 0.3087], ["Cu", "3a", 0, 0, 0.5554], ["Cu", "9b", 0.1626, 0.8374, 0.8282], ["Cu", "9b", 0.1662, 0.8338, 0.4854], ["Cu", "9b", 0.1713, 0.8287, 0.1432], ["Cu", "18c", -0.0001, 0.2886, 0.6517], ["Zn", "3a", 0, 0, 0.7478]], "relaxed_in": "r²SCAN", "starting_structure": "a calculated one from the Alexandria database"}, "ground_state": {"method": "r²SCAN", "program": "dft", "energy_above_hull_meV_per_atom": 23, "magnetic_order": "none"}, "notes_on_the_results": {"notes": ["By Löwdin's projections, Cu2's d orbitals hold 9.78 electrons, and dxy + dx²−y² − (dxz + dyz)/2 − dz² is +0.02, with z along the axis of Vzz; Cu4's d orbitals hold 9.78 electrons, and dxy + dx²−y² − (dxz + dyz)/2 − dz² is +0.02, with z along the axis of Vzz; Cu5's d orbitals hold 9.80 electrons, and dxy + dx²−y² − (dxz + dyz)/2 − dz² is +0.01, with z along the axis of Vzz. These counts move charge from anions to cations, so they compare only between sites with like neighbours, and to about 0.03 electron. A positive imbalance makes Vzz more positive, but uneven p orbitals, which aren't counted, often outweigh it.", "At Sr1, Sr2 and Zn, a coarser mesh of k-points may change the gradient by up to a quarter, or by 0.04 × 10²¹ V/m² where it is small."]}, "run_times": {"this_property": ["r²SCAN single point with electric field gradients, 2 runs (19 atoms): 71 s (400 k-points) and 95 s (864 k-points) on 16 vCPUs (Intel Xeon).", "r²SCAN single point (19 atoms, 400 k-points): 38 s on 16 vCPUs (AMD EPYC).", "Together these used 54 vCPU-minutes."]}}